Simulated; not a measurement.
{"subject": "Diffusion of one Mn adatom on Ni(111) under 3% of biaxial compression", "series": ["Adatoms on Ni(111) under 3% of biaxial compression, in which the adatom changes", "Mn adatoms on Ni(111), under strain, in which the biaxial strain changes"], "substrate": "The cell has Ni₆₄ and one adatom, in 9.75 × 9.75 Å at 60°, and is 22.0 Å high. It was cut from the fcc crystal (a = 3.554 Å in RPBE), with close-packed rows along x, and its lowest 32 atoms are held. In RPBE the slab's moments of over 0.3 μB are all parallel. The clean slab was relaxed in each semilocal method, also from one random shake, which found nothing lower by over 0.02 eV. No other reconstruction was tried, whatever the real face does.", "method": {"RPBE": "Plane-wave PAW in the DFT code, with a cutoff of 420 eV (the middle of a smooth one), 3 × 3 k-points centred on Γ, Gaussian smearing of 0.15 eV extrapolated to zero, and a dipole correction. Spin is collinear, with a free moment. Each site and saddle is converged to 0.03 eV/Å on DFT's own forces, and each saddle's DFT curvature along its path is negative or nearly zero, unless a doubt says otherwise. Forces had an SCF tolerance of 1e-6 eV an atom, which is looser than the default. Each energy had the default, and the program's search for lower electronic states. In a magnetic slab that search keeps the order of the slab's moments.", "r²SCAN+rVV10": "Converged in the same way at its own lattice constant (-2.5%), with a cutoff of 510 eV. Its points began at RPBE's, and it had no search of its own for other sites or paths.", "search": "The learned potential PET-OMat-S v1.0.0, corrected to this case's 10 RPBE points, proposed the structures. From 6 unlike places it found 2 sites and traced 1 path between sites, and 4 exchanges with one surface atom, of which DFT followed the lowest if it came within about 0.6 eV of the hops. Every energy here is DFT's, but which sites a saddle joins, and the stability of each point in other directions, rest on that corrected potential. An exchange that DFT didn't follow can still end far below the adatom's lowest site.", "left_out": "The energies have no zero-point or thermal part, and no spin–orbit coupling. The cell is neutral, and the surface has no defects but those named."}, "known_errors": ["No measurement on a strained, capped, alloyed or partly covered metal was compared. Against 87 measured barriers on flat faces, mostly of metals, r²SCAN+rVV10's median error is 26% (0.08 eV), more often too high than too low, which misses our mark of 20%. Between cases that share an adatom or a substrate and differ by over 0.1 eV, it has the right order in 169 of 186 pairs, with a mean error of 47% of the mean difference. The measurements have errors too, and those of different laboratories sometimes differ severalfold. On the 67 that all three have, the median errors are 25% in r²SCAN+rVV10, 26% in PBEsol and 19% in RPBE.", "Against 26 measured adsorption energies of metal atoms, nearly all on metals, r²SCAN+rVV10's median error is 26% (0.53 eV; always guessing the measured median gives 15%), and it binds too strongly in 21. That misses our mark of 10%.", "A harder search from other starts, begun on another potential, was made for 24 random cases of this sort. It changed none of 31 barriers by over 0.03 eV, and 2 more had a value in only one of the searches. Rearranged structures are only met by chance, and it met one over 0.1 eV below the usual search's lowest in 1 of those cases. In one its lowest site was 1.6 eV (20%) higher.", "In 15 random cases on flat metals, two more layers with a finer k-mesh and more vacuum changed barriers by a mean of 0.01 eV (2% of their mean size) and at most 0.03 eV, and adsorption energies by a mean of 0.04 eV (1% or less of their mean size) and at most 0.14 eV. In 1 case the larger cell gave no barrier. In one more the two cells' lowest sites were unlike structures, 2.8 eV apart.", "In 11 random cases on flat metals, a wider cell changed barriers by a mean of 0.01 eV (3% of their mean size) and at most 0.07 eV, and adsorption energies by a mean of 0.04 eV (1% of their mean size) and at most 0.11 eV. In one more the two cells' lowest sites were unlike structures, 1.1 eV apart."], "meanings": "An adsorption energy is from the clean slab and the free atom, and is negative where the atom binds. A barrier for hopping is the highest saddle on the lowest route that was found from the adatom's lowest site to a copy of it, less that site's energy. A structure counts as rearranged, and not as a site, if an atom of the slab has left its place, or if the adatom lies over 2 Å below where it would touch the slab from above (by covalent radii).", "energies_eV": {"barrier for hopping, in the easiest direction": {"RPBE": 0.041, "r²SCAN+rVV10": 0.056}, "adsorption energy": {"RPBE": -2.921, "r²SCAN+rVV10": -3.401}}, "rates_per_second": {"about": "At 25, 100, 250 and 400 °C, for crossing one copy of that saddle from the site that its barrier counts from, by transition-state theory with no tunnelling or recrossing. Every method takes RPBE's prefactors, which treat the adatom alone, on a held slab, as a quantum harmonic oscillator. The prefactors haven't been checked against measurements, and an error of 0.1 eV in a barrier changes a rate 49-fold at 25 °C and 5.6-fold at 400 °C.", "hopping, in the easiest direction": {"prefactor": "1.7e12, 1.7e12, 1.7e12, 1.7e12 (from vibrations of 2.2, 2.3 and 6.1 THz at the site, and 3.0 and 6.2 THz across the saddle)", "RPBE": "3.4e11, 4.7e11, 6.8e11, 8.3e11", "r²SCAN+rVV10": "1.9e11, 3.0e11, 4.9e11, 6.4e11"}}, "routes_in_RPBE": {"barrier for hopping, in the easiest direction": "Routes of this height span the whole plane. On the corrected potential one of them has 2 moves, of 1.4 and 1.4 Å, and advances by (-2.4, 0.0) Å."}, "sites_and_saddles_in_RPBE": {"lowest site": {"place": "an hcp hollow (above an atom of the second layer)", "nearest_neighbours_A": "3 Ni at 2.41", "height_over_the_clean_slab's_outermost_atom_A": 1.94, "most_displaced_atom_of_the_slab": "Ni, by 0.03 Å", "adatom's_Bader_charge_e": 0.55, "adatom's_Hirshfeld_moment_muB_along_the_top_layer's": 4.39, "change_in_the_work_function_eV": -0.86, "atoms_around_the_adatom_A": "Mn 0.00 0.00 0.00; Ni -1.24 0.71 -1.94; Ni 1.25 0.71 -1.94; Ni 0.01 -1.45 -1.93; Ni 0.01 2.80 -1.90; Ni -2.43 -1.42 -1.90; Ni 2.44 -1.42 -1.90; Ni 0.00 -0.01 -4.01; Ni -2.43 2.81 -1.93; Ni -3.66 0.69 -1.93; Ni 2.44 2.81 -1.93"}, "saddle of the hop": {"energy_over_the_lowest_site_eV": 0.041, "place": "a bridge", "nearest_neighbours_A": "2 Ni at 2.35, 1 Ni at 2.76", "height_over_the_clean_slab's_outermost_atom_A": 1.94, "most_displaced_atom_of_the_slab": "Ni, by 0.09 Å", "adatom's_Bader_charge_e": 0.56, "adatom's_Hirshfeld_moment_muB_along_the_top_layer's": 4.41, "change_in_the_work_function_eV": -0.86, "adatom's_rough_share_of_the_motion_along_the_path": 0.98, "atoms_around_the_adatom_A": "Mn 0.00 0.00 0.00; Ni -1.26 -0.04 -1.98; Ni 1.26 -0.04 -1.98; Ni 0.00 2.05 -1.85; Ni 0.00 -2.13 -1.85; Ni -2.44 2.08 -1.92; Ni 2.44 2.08 -1.92; Ni -2.44 -2.16 -1.92; Ni 2.45 -2.15 -1.92; Ni 0.00 -0.75 -4.02; Ni -3.66 -0.04 -1.94; Ni 3.67 -0.04 -1.94"}, "other site 1": {"energy_over_the_lowest_site_eV": 0.013, "place": "an fcc hollow (above no atom of the second layer)", "nearest_neighbours_A": "2 Ni at 2.41, 1 Ni at 2.42", "height_over_the_clean_slab's_outermost_atom_A": 1.95, "most_displaced_atom_of_the_slab": "Ni, by 0.04 Å", "adatom's_Bader_charge_e": 0.56, "adatom's_Hirshfeld_moment_muB_along_the_top_layer's": 4.4, "change_in_the_work_function_eV": -0.87, "atoms_around_the_adatom_A": "Mn 0.00 0.00 0.00; Ni -1.23 -0.72 -1.95; Ni 0.01 1.43 -1.95; Ni 1.24 -0.72 -1.95; Ni -2.43 1.40 -1.91; Ni 0.01 -2.81 -1.91; Ni 2.44 1.40 -1.91; Ni -3.65 -0.71 -1.95"}}, "clean_surface": {"work_function_eV": {"RPBE": 4.99, "r²SCAN+rVV10": 5.09}, "top_layer's_d_band_centre_from_the_Fermi_level_eV": {"RPBE": {"Ni": -1.49}}, "largest_Hirshfeld_moment_of_an_atom_muB": {"RPBE": 0.68, "r²SCAN+rVV10": 0.79}}, "free_atom": {"moment_muB": {"RPBE": 5.0, "r²SCAN+rVV10": 5.0}}, "run_times": ["r²SCAN+rVV10 relaxation of a bulk metal in the DFT code (1 atoms): 9 s on 8 vCPUs (AMD EPYC).", "r²SCAN+rVV10 relaxation of a clean slab (64 atoms): 324 s on 16 vCPUs (AMD EPYC).", "RPBE relaxation of a bulk metal in the DFT code (1 atoms): 8 s on 8 vCPUs (AMD EPYC).", "RPBE relaxation of a clean slab, 2 runs (64 atoms): 49 to 892 s each on 16 vCPUs (Intel Xeon 6975P-C).", "search for sites and paths on the learned potential PET-OMat-S v1.0.0 (65 atoms): 139 s on 8 vCPUs (AMD EPYC).", "RPBE single points that steer the search in the DFT code, 3 runs (65 atoms): 13 to 25 s each on one H100.", "search for sites and paths on the learned potential PET-OMat-S v1.0.0, corrected to the DFT points so far, 2 runs (65 atoms): 60 to 124 s each on 8 vCPUs (Intel Xeon).", "RPBE points that settle a minimum, and its search for lower states, in the DFT code, 2 runs (65 atoms): 29 to 42 s each on one H100.", "RPBE points that settle a saddle, and its search for lower states, in the DFT code (65 atoms): 39 s on one H100.", "RPBE single point of a clean slab, with the search for lower states, in the DFT code (64 atoms): 245 s on 16 vCPUs (AMD EPYC 9755).", "RPBE states of a free atom in the DFT code (1 atoms): 13 s on 8 vCPUs (AMD EPYC).", "RPBE single points for the adatom's vibrations in the DFT code, 2 runs (65 atoms): 27 to 28 s each on one H100.", "r²SCAN+rVV10 single point of a clean slab, with the search for lower states, in the DFT code (64 atoms): 583 s on 16 vCPUs (AMD EPYC 9755).", "r²SCAN+rVV10 states of a free atom in the DFT code (1 atoms): 39 s on 8 vCPUs (AMD EPYC).", "r²SCAN+rVV10 points that settle a minimum, and its search for lower states, in the DFT code, 2 runs (65 atoms): 37 to 38 s each on one H100.", "r²SCAN+rVV10 points that settle a saddle, and its search for lower states, in the DFT code (65 atoms): 49 s on one H100."]}